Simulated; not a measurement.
{"formula": "RbCuThSe3", "space_group": "Cmcm", "property": "refractive index and optical absorption", "method": {"name": "r²SCAN+rVV10 by independent particles, moved to HSE06's gap, without excitons, local fields, phonons or spin–orbit coupling", "program": "dft", "known_error": "In our tests on 54 crystals with direct gaps over 1.2 eV, it missed the refractive index measured below the gap by 3% on average, while Abbe numbers were about a quarter too high, and absorption near the edge was often only half the measured."}, "notes": ["The onsets share the error of HSE06's gap. In our tests on 80 compounds of Cu or Ag, HSE06 missed the measured gap by 0.35 eV on average, and was usually too narrow.", "Coordinates of k are in the reciprocal axes of the conventional cell.", "The remaining notes are on the crystal's structure and ground state.", "r²SCAN+rVV10 puts Cu's and Ag's filled d levels too high, so such a compound's gap is typically 0.6 to 1.1 eV too narrow, and can close."], "structure": {"cell": {"a": 4.206, "b": 14.862, "c": 10.913}, "sites": [["Rb", "4c", 0, 0.2564, 0.25], ["Cu", "4c", 0, 0.5328, 0.25], ["Th", "4a", 0, 0, 0], ["Se", "4c", 0, 0.9369, 0.25], ["Se", "8f", 0, 0.3736, 0.5657]], "relaxed_in": "r²SCAN+rVV10", "starting_structure": "a calculated one from the Open Quantum Materials Database"}, "values": {"refractive_index_at_long_wavelengths": 2.41, "electronic_permittivity": 5.8, "refractive_index_at_589_nm": 2.58, "refractive_index_at_589_nm_by_polarisation": {"along a": 2.66, "along b": 2.39, "along c": 2.68}, "birefringence_at_long_wavelengths": 0.222, "birefringence_at_589_nm": 0.295, "abbe_number": null, "onset_of_direct_absorption_at_1_per_μm_eV": 2.99, "onset_above_band_gap_eV": 0.46, "onset_of_direct_absorption_at_10_per_μm_eV": 3.52, "direct_absorption_at_589_nm_per_μm": 0, "efficiency_of_an_ideal_solar_cell_0.5_μm_thick_by_direct_absorption_percent": 4.6}, "ground_state": {"method": "r²SCAN+rVV10", "program": "dft", "energy_above_hull_meV_per_atom": 0, "magnetic_order": "none"}, "notes_on_the_results": {"notes": ["Every transition is moved up by 0.63 eV, which makes the least direct gap 2.60 eV, as in HSE06. The band gap in HSE06 is 2.53 eV, and without phonons nothing is absorbed between the two.", "The transition across r²SCAN+rVV10's least direct gap, at the zone-boundary point k = (0, 1, 0), is weak: its Kane energy 2|p|²/m is 0.03 eV, as a mean over polarisations (0.08 along a, 0.00 along b and 0.00 along c). The first transition at that point whose mean Kane energy is 1 eV or more lies 0.77 eV higher.", "Direct absorption that is under 1 per μm, but can still matter in a thick piece, begins at the least direct gap of 2.60 eV.", "Some polarisation reaches 1 per μm at 2.95 eV, and at 3.33 eV all of them do, a spread of 0.38 eV. By axis, it is first reached at 3.33 eV along a, 2.95 eV along b and 3.10 eV along c.", "Up to 10 eV, the mean ε₂, smoothed by 0.1 eV, has peaks of 8.6 at 4.0 eV, 6.8 at 6.1 eV and 6.9 at 8.4 eV.", "The mean index rises by 0.1594 from 656 to 486 nm, for an Abbe number of 9.9, which doesn't count, since the crystal absorbs at or near those wavelengths.", "Sunlight (AM1.5G) offers 5.8 mA/cm² above the band gap of 2.53 eV, of which a film 500 nm thick on a mirror, with no reflection at its front, absorbs 2.2 by direct transitions. With only the radiative loss of a perfect absorber with that gap, a film's efficiency would be 4.6%."]}, "run_times": {"this_property": ["HSE06 single point (12 atoms, 48 k-points): 71 s on 16 vCPUs (Intel Xeon).", "r²SCAN+rVV10 single point with independent-particle optics (12 atoms, 81 k-points, 173 bands, k·p interpolation between the k-points): 3.6 min on 4 vCPUs (Intel Xeon).", "r²SCAN+rVV10 single point with independent-particle optics (12 atoms, 81 k-points, 1 k-point for the optics, 47 empty bands): 71 s on 4 vCPUs (Intel Xeon).", "Together these used 38 vCPU-minutes."]}}